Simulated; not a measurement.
{"formula": "LaAgTe2", "space_group": "P2_1/c", "property": "relaxed structure and formation energy", "method": {"name": "r²SCAN+rVV10", "program": "dft", "known_error": "On compounds with a large volume per atom in our tests, it missed measured formation enthalpies by 0.06 eV per atom and volumes by 1.7% on average. Its competing phases and elements may have used any of our builds. Put on one zero, their energies agreed within 0.13 meV per atom in nine of ten, but about one magnetic run in fifty ended in another state."}, "notes": ["A learned potential took the relaxation's first steps, and DFT finished it. No distortion of lower symmetry was looked for, except any that an order of spins or orbitals brings, so the crystal may be unstable against one.", "The values with spin–orbit coupling rest on a further run, with no atom moved. All the others leave it out.", "The hull is built from a list of measured and predicted phases of these elements, in the same method. Most of those were relaxed by a learned potential and then loosely by DFT, which in a few left the potential's cell as it was.", "In our tests the cohesive energies of 22 transition metals missed by 0.4 eV per atom on average, and a compound carries its elements' errors in proportion.", "A label such as Te1 counts that element's sites, in the structure's order.", "The formation energy is relative to fcc Ag, double hcp La and trigonal Te.", "r²SCAN+rVV10 puts Cu's and Ag's filled d levels too high, so such a compound's gap is typically 0.6 to 1.1 eV too narrow, and can close.", "With spin–orbit coupling a gap in r²SCAN+rVV10 is usually too narrow, so it needn't be nearer the real one than the gap without."], "values": {"formation_energy_eV_per_atom": -1.225, "energy_above_hull_meV_per_atom": 6, "cohesive_energy_eV_per_atom": 4.33, "band_gap_eV": 0.97, "gap_is_direct": true, "least_direct_gap_eV": 0.97, "density_g_per_cm3": 7.01, "volume_Å3_per_atom": 29.74, "magnetic_order": "none", "formation_energy_with_spin_orbit_eV_per_atom": -1.218, "band_gap_with_spin_orbit_eV": 0.79, "least_direct_gap_with_spin_orbit_eV": 0.79, "dimensions_of_bonding": 3, "is_polar": false, "nearest_neighbours_Å": {"Ag–Te": 2.77, "La–Te": 3.25}, "neighbours": {"Ag": "4 Te at 2.77 to 2.94 Å, 1 Ag at 2.90 Å and 3 La (2 at 3.72 and 1 at 3.78 Å) [AgTe₄ tetrahedron, angles 100 to 120°]", "La": "7 Te at 3.25 to 3.44 Å and 3 Ag (2 at 3.72 and 1 at 3.78 Å)", "Te1": "3 Ag (1 at 2.77, 1 at 2.83 and 1 at 2.94 Å) and 3 La (1 at 3.29, 1 at 3.34 and 1 at 3.44 Å)", "Te2": "1 Ag at 2.78 Å and 4 La (1 at 3.25, 2 at 3.27 and 1 at 3.28 Å)"}, "lowest_mixture_of_other_formulas": [{"formula": "LaTe2", "space_group": "P4bm", "share_of_atoms": 0.75, "formation_energy_eV_per_atom": -1.642, "structure_is_from": "the Materials Project"}, {"formula": "Ag", "share_of_atoms": 0.25}], "energy_above_that_mixture_meV_per_atom": 6}, "structure": {"cell": {"a": 7.352, "b": 8.204, "c": 7.942, "beta": 96.54}, "sites": [["Ag", "4e", 0.066, 0.1635, 0.0402], ["La", "4e", 0.3036, 0.5429, 0.2008], ["Te", "4e", 0.1125, 0.6023, 0.7891], ["Te", "4e", 0.4302, 0.225, 0.9986]], "relaxed_in": "r²SCAN+rVV10", "before_relaxation": {"source": "a calculated one from the Alexandria database", "space_group": "P2_1/c", "cell": {"a": 7.423, "b": 8.245, "c": 7.997, "beta": 96.53}, "sites": [["Ag", "4e", 0.0701, 0.1653, 0.0386], ["La", "4e", 0.3017, 0.5414, 0.2012], ["Te", "4e", 0.1122, 0.6032, 0.7899], ["Te", "4e", 0.4344, 0.2259, 0.9993]]}}, "notes_on_the_results": {"notes": ["Through its 4 Te, Ag shares edges with 1 Ag and 4 La, and corners with 4 Ag (Ag–Te–Ag 98 to 145°) and 5 La. Through its 7 Te, La shares edges with 4 Ag and 7 La, and corners with 5 Ag and 4 La.", "Learned potentials relaxed some other structures of this formula and put them higher, and DFT didn't calculate them. The nearest is in space group P-42_1m, and is estimated to lie about 70 meV per atom higher.", "The relaxed crystal is itself among the listed phases, one from Alexandria.", "No moments survive from a start with parallel spins.", "The band gap is direct, at Γ."]}, "run_times": {"relaxation_and_ground_state": ["The learned potential PET-MAD, first guess at the structure, which DFT may not use (16 atoms): 18 s on 4 vCPUs (AMD EPYC).", "r²SCAN+rVV10 single point, 3 runs (16 atoms): from 12 s (96 k-points) to 19 s (3×3×3 k-mesh, spin-polarised) on 16 vCPUs, summing to 43 s.", "r²SCAN+rVV10 single point (16 atoms, 36 k-points): 22 s on 4 vCPUs (AMD EPYC).", "r²SCAN+rVV10 relaxation, 2 runs (16 atoms): 13 s (3×3×3 k-mesh, 6 steps) and 13 s (40 k-points, 2 steps) on 16 vCPUs (AMD EPYC).", "r²SCAN+rVV10 single point with band energies, 2 runs (16 atoms, 54 k-points): 15 s (bands at 5 k-points) and 23 s (bands at 86 k-points) on 16 vCPUs (AMD EPYC).", "r²SCAN+rVV10+SOC single point with band energies, 2 runs (16 atoms, 36 k-points): 34 s (with a search for the band edges over many further k-points) and 35 s (bands at 12 k-points) on 16 vCPUs (AMD EPYC).", "Together these used 50 vCPU-minutes."]}}